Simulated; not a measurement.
{"formula": "Y6PSe5", "space_group": "C2/m", "property": "relaxed structure and formation energy", "method": {"name": "r²SCAN", "program": "dft", "known_error": "On compounds other than oxides and halides in our tests, it missed measured formation enthalpies by 0.06 eV per atom and volumes by 1.6% on average. Its competing phases and elements may have used any of our builds. Put on one zero, their energies agreed within 0.13 meV per atom in nine of ten, but about one magnetic run in fifty ended in another state."}, "notes": ["A learned potential took the relaxation's first steps, and DFT finished it. No distortion of lower symmetry was looked for, except any that an order of spins or orbitals brings, so the crystal may be unstable against one.", "The hull is built from a list of measured and predicted phases of these elements, in the same method. Most of those were relaxed by a learned potential and then loosely by DFT, which in a few left the potential's cell as it was.", "In our tests the cohesive energies of 22 transition metals missed by 0.4 eV per atom on average, and a compound carries its elements' errors in proportion.", "The states at the Fermi level are averaged over about 0.1 eV.", "A label such as Y1 counts that element's sites, in the structure's order.", "The formation energy is relative to hcp Y (ferromagnetic in r²SCAN, unlike the real metal; the moments lower that metal by about 40 meV per Y atom), black P (measured enthalpies usually start from red P or else from white P, which lies higher) and trigonal Se.", "Our list of phases has no other structure of this formula, so none was compared."], "structure": {"cell": {"a": 7.033, "b": 12.223, "c": 7.06, "beta": 109.43}, "sites": [["Y", "4i", 0.2358, 0, 0.7642], ["Y", "8j", 0.236, 0.1568, 0.2356], ["P", "2a", 0, 0, 0], ["Se", "2d", 0, 0.5, 0.5], ["Se", "4g", 0, 0.3333, 0], ["Se", "4h", 0, 0.1712, 0.5]], "relaxed_in": "r²SCAN", "before_relaxation": {"source": "a calculated one from the Alexandria database", "space_group": "C2/m", "cell": {"a": 7.058, "b": 12.268, "c": 7.076, "beta": 109.4}, "sites": [["Y", "4i", 0.2346, 0, 0.7628], ["Y", "8j", 0.2355, 0.1567, 0.236], ["P", "2a", 0, 0, 0], ["Se", "2d", 0, 0.5, 0.5], ["Se", "4g", 0, 0.3337, 0], ["Se", "4h", 0, 0.1715, 0.5]]}}, "values": {"formation_energy_eV_per_atom": -2.045, "energy_above_hull_meV_per_atom": 0, "cohesive_energy_eV_per_atom": 5.44, "band_gap_eV": 0.0, "states_at_fermi_level_per_eV_per_atom": 0.39, "unenhanced_sommerfeld_coefficient_mJ_per_K2_per_mol_of_atoms": 0.92, "density_g_per_cm3": 5.57, "volume_Å3_per_atom": 23.85, "magnetic_order": "none", "dimensions_of_bonding": 3, "is_polar": false, "nearest_neighbours_Å": {"Y–P": 2.71, "Y–Se": 2.88}, "neighbours": {"Y1": "1 P at 2.71 Å and 5 Se (2 at 2.88, 2 at 2.92 and 1 at 3.04 Å) [YPSe₅ octahedron, angles 87 to 93°]", "Y2": "1 P at 2.71 Å and 5 Se (2 at 2.88, 2 at 2.89 and 1 at 3.01 Å) [YPSe₅ octahedron, angles 86 to 94°]", "P": "6 Y at 2.71 Å", "Se1": "6 Y (4 at 2.88 and 2 at 3.04 Å)", "Se2": "6 Y (4 at 2.88 and 2 at 2.89 Å)", "Se3": "6 Y (2 at 2.89, 2 at 2.92 and 2 at 3.01 Å)"}, "shortest_distances_of_other_pairs_Å": {"Y–Y": 3.83}, "lowest_mixture_of_other_formulas": [{"formula": "Y4PSe3", "space_group": "Cmmm", "share_of_atoms": 0.667, "formation_energy_eV_per_atom": -2.047, "structure_is_from": "Alexandria"}, {"formula": "YSe", "space_group": "Fm-3m", "share_of_atoms": 0.333, "formation_energy_eV_per_atom": -2.008, "structure_is_from": "the Materials Project"}], "energy_above_that_mixture_meV_per_atom": -11}, "notes_on_the_results": {"notes": ["Through its 1 P and 5 Se, each Y shares edges with 12 Y, and corners with 6 Y (Y–P/Se–Y 173 to 180°).", "The relaxed crystal is itself among the listed phases, one from Alexandria.", "No lower state came from starting with parallel spins."]}, "run_times": {"relaxation_and_ground_state": ["The learned potential PET-MAD, first guess at the structure, which DFT may not use (12 atoms): 10 s on 4 vCPUs (AMD EPYC).", "r²SCAN single point, 2 runs (12 atoms): 12 s (5×5×5 k-mesh, light settings) and 17 s (32 k-points, spin-polarised) on 4 vCPUs (AMD EPYC).", "r²SCAN single point, 3 runs (12 atoms): from 10 s (5×5×5 k-mesh, spin-polarised, light settings) to 16 s (288 k-points) on 16 vCPUs (AMD EPYC), summing to 37 s.", "r²SCAN relaxation (12 atoms, 135 k-points, 4 steps): 13 s on 16 vCPUs (AMD EPYC).", "r²SCAN single point with band energies (12 atoms, 180 k-points, bands at 222 k-points): 21 s on 16 vCPUs (AMD EPYC).", "Together these used 22 vCPU-minutes."]}}